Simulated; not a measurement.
{"formula": "KTi2Br7", "space_group": "P2_1/m", "property": "relaxed structure and formation energy", "method": {"name": "r²SCAN+U+rVV10 (U = 1.4 eV on Ti)", "program": "dft", "known_error": "On oxides and halides with a U in our tests, it missed measured formation enthalpies by 0.03 eV per atom and volumes by 2% on average. Its competing phases and elements may have used any of our builds. Put on one zero, their energies agreed within 0.13 meV per atom in nine of ten, but about one magnetic run in fifty ended in another state."}, "notes": ["The hull is built from a list of measured and predicted phases of these elements, in the same method. Most of those were relaxed by a learned potential and then loosely by DFT, which in a few left the potential's cell as it was.", "The energies of the metals with a U, and of O₂, F₂ and Cl₂, each have a shift that is fitted to measured formation enthalpies.", "A label such as Br1 counts that element's sites, in the structure's order.", "The formation energy is relative to bcc K, Ti's fitted energy and solid Br₂.", "Our list of phases has no other structure of this formula, so none was compared.", "In our tests on five chlorides and bromides, the gap in r²SCAN with a U was up to 1.5 eV too narrow.", "r²SCAN+U+rVV10 can choose the wrong magnetic order, or give one to a crystal that really has none.", "A U can give moments to a compound with one d electron that really has none, as it does the metal SrVO₃, and VO₂, whose ions really pair."], "caution": "Some of these results are doubtful; see the notes after them.", "values": {"formation_energy_eV_per_atom": -1.541, "energy_above_hull_meV_per_atom": 6, "band_gap_eV": 1.84, "gap_is_direct": false, "least_direct_gap_eV": 1.86, "density_g_per_cm3": 3.88, "volume_Å3_per_atom": 29.7, "magnetic_order": "antiferromagnetic", "kind_of_order_is_decided_in_this_method": true, "net_moment_μB_per_formula_unit": 0.0, "dimensions_of_bonding": 3, "is_polar": false, "nearest_neighbours_Å": {"Ti–Br": 2.43, "K–Br": 3.52}, "neighbours": {"K": "12 Br at 3.52 to 4.07 Å [KBr₁₂ anticuboctahedron]", "Ti": "6 Br at 2.43 to 2.67 Å [TiBr₆ octahedron, angles 82 to 97°]", "Br1 and Br3": "2 Ti at 2.65 to 2.67 Å (79 to 80° apart) and 2 K at 3.71 to 4.02 Å", "Br2": "2 Ti at 2.64 Å (80° apart) and 2 K at 3.52 and 4.07 Å", "Br4": "1 Ti at 2.43 Å and 2 K at 3.69 and 3.74 Å", "Br5": "2 Ti at 2.59 and 2.60 Å (90° apart) and 1 K at 3.71 Å"}, "shortest_distances_of_other_pairs_Å": {"Ti–Ti": 3.4}, "lowest_mixture_of_other_formulas": [{"formula": "TiBr3", "space_group": "P-1", "share_of_atoms": 0.533, "formation_energy_eV_per_atom": -1.432, "structure_is_from": "the Materials Project"}, {"formula": "K3Ti2Br9", "space_group": "P2_1", "share_of_atoms": 0.467, "formation_energy_eV_per_atom": -1.679, "structure_is_by_analogy": true}], "energy_above_that_mixture_meV_per_atom": 6}, "structure": {"cell": {"a": 6.589, "b": 12.131, "c": 7.434, "beta": 91.22}, "sites": [["K", "2e", 0.0932, 0.25, 0.3686], ["Ti", "4f", 0.4003, 0.1097, 0.8542], ["Br", "2e", 0.0928, 0.25, 0.8682], ["Br", "2e", 0.551, 0.25, 0.62], ["Br", "2e", 0.56, 0.25, 0.0946], ["Br", "4f", 0.2381, -0.0046, 0.6249], ["Br", "4f", 0.2614, 0.4997, 0.1246]], "relaxed_in": "r²SCAN+U+rVV10 (U = 1.4 eV on Ti)", "before_relaxation": {"source": "a guess, made by putting other elements into a known structure and scaling its cell", "space_group": "P2_1/m", "cell": {"a": 6.731, "b": 11.79, "c": 7.65, "beta": 92.89}, "sites": [["K", "2e", 0.0652, 0.25, 0.3714], ["Ti", "4f", 0.4151, 0.1146, 0.8718], ["Br", "2e", 0.1174, 0.25, 0.8695], ["Br", "2e", 0.5557, 0.25, 0.6501], ["Br", "2e", 0.5591, 0.25, 0.1075], ["Br", "4f", 0.2593, 0.0029, 0.6445], ["Br", "4f", 0.2676, 0.5026, 0.11]]}}, "notes_on_the_results": {"notes": ["DFT reaches this structure both by itself and after a learned potential has taken the relaxation's first steps. No distortion of lower symmetry was looked for, except any that an order of spins or orbitals brings, so the crystal may be unstable against one.", "Through its 6 Br, Ti shares a face with 1 Ti, and an edge with 1 Ti. That count leaves out K.", "Occupations of the d shells' natural orbitals, out of 1 for each spin, with U = 1.4 eV on Ti: Ti, majority 0.98, 0.31, 0.22, 0.13, 0.12 and minority 0.26, 0.22, 0.10 × 2, 0.06.", "The electrons with a U may settle in several states, and this is the lowest that a search found in this cell.", "The band gap is indirect, from a point near k = (0.12, 0.5, −0.37) to Γ. The least direct gap lies at Γ. Here k is in the reciprocal axes of the conventional cell."]}, "run_times": {"relaxation_and_ground_state": ["The learned potential PET-MAD, first guess at the structure, which DFT may not use (20 atoms): 13 s on 4 vCPUs (AMD EPYC).", "r²SCAN+U+rVV10 single point, 6 runs (20 atoms, 18 k-points, spin-polarised): 32 s to 9.3 min each on 16 vCPUs, summing to 13 min.", "r²SCAN+U+rVV10 search for the lowest filling of the orbitals, 3 runs (20 atoms, 4 k-points, spin-polarised, light settings): 63 s to 14 min each on 4 vCPUs (Intel Xeon), summing to 23 min.", "r²SCAN+U+rVV10 relaxation, 6 runs (20 atoms, spin-polarised): from 31 s (12 k-points, 5 steps) to 86 s (18 k-points, 7 steps) on 16 vCPUs, summing to 5.5 min.", "r²SCAN+U+rVV10 single point, 16 runs (spin-polarised): from 7 s to 37 s (both of those: 40 atoms, 6 k-points, light settings) on 16 vCPUs, summing to 4.5 min.", "r²SCAN+U+rVV10 single point, 8 runs (20 atoms, 12 k-points, light settings): from 19 s to 62 s (spin-polarised) on 4 vCPUs (Intel Xeon), summing to 6.2 min.", "r²SCAN+U+rVV10 single point with band energies, 2 runs (20 atoms, 84 k-points, spin-polarised): 64 s (bands at 32 k-points) and 75 s (bands at 61 k-points) on 16 vCPUs (Intel Xeon).", "Together these used 8.7 vCPU-hours."]}}